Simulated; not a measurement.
{"formula": "Ni6Sn2Si", "space_group": "P-62m", "property": "plasma frequency and Fermi velocity", "method": {"name": "r²SCAN", "program": "The DFT code and BoltzTraP2 26.3.1", "known_error": "In our tests on 28 metals, its plasma frequencies missed the measured ones by 13% in the median and were mostly too high, most of all in the magnets Fe and FeSn, at 1.7 and 2.6 times the measured."}, "notes": ["BoltzTraP2 interpolated the bands from 924 irreducible k-points. The sums over the Fermi surface are at 300 K, without spin–orbit coupling. The plasma frequency is Drude's, unscreened. All electrons are taken to have one mean free path λ, which isn't calculated. Correlations that make electrons heavier are left out."], "values": {"plasma_frequency_eV": 3.33, "rms_fermi_velocity_1e5_m_per_s": 4.64, "resistivity_times_mean_free_path_1e-16_ohm_m2": 20.8, "lowest_plasma_frequency_eV": 3.12, "highest_plasma_frequency_eV": 3.73, "resistivity_times_mean_free_path_along_best_axis_1e-16_ohm_m2": 16.3, "resistivity_times_mean_free_path_along_worst_axis_1e-16_ohm_m2": 24.2}, "structure": {"cell": {"a": 6.484, "c": 3.251}, "sites": [["Ni", "3f", 0.2393, 0, 0], ["Ni", "3g", 0.6389, 0, 0.5], ["Sn", "2c", "1/3", "2/3", 0], ["Si", "1b", 0, 0, 0.5]], "relaxed_in": "r²SCAN", "starting_structure": "a calculated one from the Open Quantum Materials Database"}, "ground_state": {"method": "r²SCAN", "program": "dft", "energy_above_hull_meV_per_atom": 86, "magnetic_order": "none"}, "notes_on_the_results": {"notes": ["The plasma frequency is 3.12 eV in the ab plane and 3.73 along c, with a root mean square of 3.33. On their own k-mesh, these sums have 0.26 states per eV and atom at the Fermi level.", "The resistivity times λ is 24.2 × 10⁻¹⁶ Ω m² in the ab plane and 16.3 along c, with a harmonic mean of 20.8."]}, "run_times": {"this_property": ["r²SCAN single point with band energies, 2 runs (9 atoms, 432 k-points): 46 s (bands at 64 k-points) and 73 s (bands at 154 k-points) on 4 vCPUs (Intel Xeon).", "r²SCAN single point with band energies, 5 runs (9 atoms, 432 k-points): from 13 s (bands at 360 k-points) to 32 s (bands at 320 k-points) on 16 vCPUs, summing to 1.8 min.", "BoltzTraP2, band interpolation and Boltzmann transport, 4 runs (9 atoms, 4 bands): from 4 s (154 irreducible k-points) to 9 s (924 irreducible k-points) on 4 vCPUs (AMD EPYC), summing to 23 s.", "Together these used 37 vCPU-minutes."]}}